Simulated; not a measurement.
{"formula": "Ag", "space_group": "P6_3/mmc", "property": "Seebeck coefficient against doping and temperature", "of": {"carriers": "electrons"}, "method": {"name": "Boltzmann equation at a constant relaxation time, on r²SCAN's bands with spin–orbit coupling", "program": "The DFT code and BoltzTraP2 26.3.1", "known_error": "In our tests on six undoped semimetals at 300 K, it had the wrong sign in four, and missed the measured coefficients by 9 to 177 μV/K. In later tests with the DFT code on ScAs and WSi₂, whose bands overlap by over 1 eV, it had the right signs, and missed their small coefficients by up to 7 μV/K. Our only test on a doped crystal whose bands overlap by over 0.1 eV in r²SCAN was Cu₃SbSe₄, which is really a semiconductor, and there it missed measured coefficients by up to 340 μV/K."}, "notes": ["Each mass is that of one parabolic band with as many electrons and the same conductivity or Seebeck coefficient. Those are of the electrons alone, and count the undoped crystal's own among them. The Seebeck mass is null where no such band was found.", "The values without an axis are for grains of all orientations side by side.", "While one sign of carrier conducts, the coefficient depends on how the relaxation time changes with energy, and not on its length. The second set of values has scattering in proportion to the density of states, which in doped crystals missed measurements by more, nearly always falling short, and sometimes had the wrong sign. Among undoped semimetals it had the measured sign in CoSi, NbP, NbAs, TaAs and ScAs, but on r²SCAN's bands not in Fe₂VAl.", "Doping only moves the Fermi level in the static crystal's bands, which is crude at 10²¹ per cm³. Phonon drag and polarons are left out, and whether the crystal can be so doped or so heated isn't calculated."], "caution": "Some of these results are doubtful; see the notes after them.", "structure": {"cell": {"a": 2.9, "c": 9.504}, "sites": [["Ag", "2a", 0, 0, 0], ["Ag", "2c", "1/3", "2/3", 0.25]], "relaxed_in": "r²SCAN", "starting_structure": "a calculated one from the Materials Project"}, "values": {"seebeck_coefficient_microvolt_per_K": null}, "ground_state": {"method": "r²SCAN", "program": "dft", "energy_above_hull_meV_per_atom": 0, "magnetic_order": "none"}, "notes_on_the_results": {"notes": ["The interpolation misses further points by about 33 meV, which is more than our check allows. So the figures are only a guide, and aren't counted as this crystal's values.", "The undoped crystal's own electrons and holes change the coefficient by 10 μV/K or more up to 10²¹ per cm³ at 300 K, up to 10²¹ at 600 K and up to 10²¹ at 900 K, and the second set's often at heavier doping and lower temperature too. Those values hang on the overlap, and on giving electrons and holes the same relaxation time. r²SCAN can close a real gap.", "The bands have an overlap of 6.85 eV, against an overlap of 7.00 eV without spin–orbit coupling. A narrow gap or an overlap can change much with the method, and these results with it.", "Within 0.3 eV of their bottom, the conduction bands have minima at a point near k = (0.07, 0, 0.1) (12 valleys) and at a point near k = (0, 0, 0.29) (2 valleys, 0.04 eV higher). Here k is in the reciprocal axes of the conventional cell. Valleys with a barrier of under 15 meV between them count as one.", "BoltzTraP2 interpolated the bands from 800 k-points that symmetry leaves distinct, and misses further points in and around the overlap by about 33 meV.", "If the real crystal has a gap, even HSE06 may leave it too narrow or closed, since the structure was relaxed without one, which can move the bonds that set it.", "The undoped values hang on the overlap, and the coefficient above all on the assumption that electrons and holes have the same relaxation time.", "The highest power factor is sought among the dopings of 10¹⁷ to 10²¹ per cm³ that give the coefficient the carriers' own sign, and leave the Fermi level within 0.5 eV of the overlap. At 600 and 900 K it is still rising at one of those limits. At 300, 600 and 900 K its coefficient is under 100 μV/K in size, so the carriers' own conduction of heat would leave a poor thermoelectric."]}, "run_times": {"this_property": ["r²SCAN+SOC single point with band energies, 4 runs (4 atoms, 980 k-points): from 9 s (bands at 63 k-points) to 15 s (bands at 279 k-points) on 16 vCPUs (AMD EPYC), summing to 49 s.", "BoltzTraP2, band interpolation and Boltzmann transport (4 atoms, 16 bands, 800 irreducible k-points): 77 s on 4 vCPUs (Intel Xeon).", "BoltzTraP2, band interpolation and search for valleys (4 atoms, 16 bands, 800 irreducible k-points): 51 s on 4 vCPUs (Intel Xeon).", "Together these used 22 vCPU-minutes."]}}